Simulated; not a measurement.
{"film": "amorphous In–Ga–Zn oxide (In:Ga:Zn = 1:3:2)", "defect": "one H in an oxygen vacancy", "method": "Plane-wave PAW DFT in VASP 6.6.1, with the potentials In_d, Ga_d_GW, Zn, O and H, at 450 eV, in a periodic amorphous cell of about 72 metal atoms, made self-consistent at the one k-point (¼, ¼, ¼). Each run begins with a rough one in PBEsol, which in a charged cell gives a BRMIX warning, as it starts from neutral atoms. Every run is a single point at a structure that r²SCAN relaxed in our DFT code, in a cell that a learned potential had quenched. A defect's structure is a minimum from a search about one site. It needn't be the lowest there, nor its charge the stable one. The cell has one defect for about 100 O, and a uniform background cancels any charge. Its O are matched to the perfect film's by the least movement, which also names any vacant site, and a distance from the defect is from the nearest of that site and its H. r²SCAN and LAK are meta-GGAs, and HSE06 is a screened hybrid. A hyperfine coupling, as ESR or ENDOR sees it, is between the cell's one unpaired electron and a nucleus, with the atoms at rest, scalar relativity and no spin–orbit coupling. It has an isotropic (Fermi contact) part and a dipolar one, and its principal values include both. The core's polarisation is included for O, and left out for the metals. The nuclear g-factors are 5.586 for ¹H, −0.758 for ¹⁷O, 1.231 for ¹¹⁵In, 1.344 for ⁶⁹Ga and 0.350 for ⁶⁷Zn, from PySCF's table. An atom's spin is that within its own sphere, so the atoms' spins add up to less than one, and H's small sphere holds only about 37% of a neutral H atom's. The spread is the share of the atoms over which the spin lies, by the participation ratio of their spins' sizes. The pattern's standard deviation is that in field of all the ESR lines together, resolved splittings included, from the couplings of all the cell's In, Ga and H, taken as those isotopes, over all directions, at a g of 2 and in a much greater field. It isn't one line's width, and where one nucleus gives most of it, ESR may see separate lines. In, Ga and Zn count as bonded to O within 2.65, 2.35 and 2.5 Å, and to H within 2.45, 2.2 and 2.25, and H to O within 1.3.", "film's_making": "The film is modelled by 8 cubic, periodic and stoichiometric cells of 168 atoms, with no surface and no hydrogen of their own. A learned potential cooled each from a melt, at 10 K/ps from 1,900 to 700 K, at no pressure. r²SCAN relaxed the cells to zero pressure, though a cube keeps a shear stress of about 1 GPa, and aged them: it put a vacancy (neutral, and +2) or a proton at each O, or a hydride beside each metal atom, relaxed, undid that and relaxed again, and kept any form that was over 0.04 eV lower with no O–O or metal–metal bond. A wider search can still find lower ones. A sputtered or ALD film isn't made so, and its structure may differ.", "known_errors": "Such a form is almost never the stable one, and many sites have none. Of about 2,100, 99% lay over the mean of the two neighbouring charges in HSE06, and a neutral H atom by 1.7 to 3.2 eV. In eight small radicals in r²SCAN, each element's largest principal values were on average within 3% of those of PySCF with all electrons. In another, whose spin lies in a p orbital of O, r²SCAN's isotropic part there was 50% too large, and HSE06's 4%. At a Zn with spin in its d shell, the core's term that is left out can exceed the isotropic coupling. In six defects' cells in r²SCAN, four k-points moved the largest isotropic coupling by at most 3%, though in three the gap closed, so a larger cell, which wasn't tried, might not hold the electron so. LAK's and HSE06's values are at r²SCAN's structure, and would differ at their own. No second code has repeated a film.", "lab_check": "Against the largest principal values at ten nuclei, of interstitial Zn in ZnSe, H in CaF₂, muonium in MgO and the radicals ZnH, GaO and InO, HSE06's median miss was 5%, with eight within 30%, which passes our bars of 15% and three quarters. r²SCAN's was 5%, and LAK's 6%. But the only Ga and In among them, in GaO and InO, were 46 and 68% too small in HSE06, 30 and 44% in r²SCAN, and 10 and 12% in LAK. We found no measured coupling of a vacancy, or in a film.", "series": "Hyperfine couplings: single H atoms in oxygen vacancies in amorphous In–Ga–Zn oxide (In:Ga:Zn = 1:3:2)", "cell": {"name": "cell 5, site 165, from a later search", "atoms_with_no_defect": "In12 Ga36 Zn24 O96", "side_Å": 12.89, "film's_density_g/cm³": 5.48}, "charge": "0", "hydrogen_is": "H on metal", "metals_about_the_vacant_site_in_the_perfect_film": "Ga2Zn", "atoms_within_4_Å_of_the_defect_or_described_below,_by_their_numbers_in_this_cell,_xyz_in_Å": "the vacant site: 0.36 0.00 -0.51; H 167: 0.00 0.00 0.00; Ga 44: -1.58 0.35 -0.41; Zn 58: 1.12 -0.23 1.32; Ga 36: 1.43 0.37 -2.31; O 144: -2.51 0.38 1.16; O 142: -2.27 -0.93 -1.63; O 152: 0.07 -1.28 2.65; O 153: -1.87 1.83 -1.41; O 77: 0.28 -0.54 -3.49; O 114: 1.10 2.13 -2.89; O 132: 2.24 1.15 2.11; Zn 71: -1.77 -0.45 2.76; Ga 41: -1.22 -1.53 -3.13; O 76: 2.66 -1.40 1.67; O 140: 1.34 -3.49 0.00; O 111: -1.45 3.24 1.08; O 130: 2.92 -0.23 -3.32; Zn 63: -1.26 3.54 -0.77; O 162: -0.85 -3.15 -2.37; In 6: 0.91 -3.17 2.24; In 9: 0.41 2.44 -4.89; In 1: 3.87 1.48 -4.26", "electrons": "one more than O²⁻, OH⁻, H⁻ and H₂ need", "spin's_spread": {"r²SCAN": 0.018, "LAK": 0.019, "HSE06": 0.016}, "atom_with_the_most_spin_in_its_sphere": {"r²SCAN": "Ga 36", "LAK": "Ga 36", "HSE06": "Ga 36"}, "nuclei,_which_are_any_H_and_the_atoms_with_the_most_spin_or_contact_density": [{"nucleus": "¹H of atom 167", "neighbours_(and_how_many_O_each_metal_has)": "Ga at 1.67 Å (3 O), Zn at 1.75 Å (3 O); nearest O at 2.79 and 2.94 Å", "spin_in_s,_p_and_d": {"r²SCAN": "0.013 0.001 0.000", "LAK": "0.014 0.001 0.000", "HSE06": "0.011 0.001 0.000"}, "isotropic_coupling_MHz": {"r²SCAN": 53.1, "LAK": 59.2, "HSE06": 44.1}, "principal_values_MHz": {"r²SCAN": [46.9, 48.6, 63.8], "LAK": [53.2, 54.8, 69.7], "HSE06": [37.7, 39.2, 55.6]}}, {"nucleus": "⁶⁹Ga of atom 36", "neighbours": "O at 1.88, 1.88 and 1.90 Å; nearest metal Zn at 2.98 Å", "from_the_defect_Å": 2.13, "in_the_perfect_film": "O at 1.82, 1.85, 1.86 and 1.87 Å; nearest metal Ga at 3.09 Å", "moved_from_there_Å": 1.33, "spin_in_s,_p_and_d": {"r²SCAN": "0.200 0.147 -0.005", "LAK": "0.203 0.141 -0.007", "HSE06": "0.206 0.146 -0.001"}, "isotropic_coupling_MHz": {"r²SCAN": 3920, "LAK": 4061, "HSE06": 3988}, "principal_values_MHz": {"r²SCAN": [3833, 3834, 4092], "LAK": [3971, 3972, 4240], "HSE06": [3899, 3900, 4165]}}, {"nucleus": "¹⁷O of atom 130", "neighbours_(and_how_many_O_each_metal_has)": "Ga at 1.85 Å (4 O), Ga at 1.90 Å (3 O), In at 2.16 Å (5 O), Zn at 2.40 Å (5 O)", "from_the_defect_Å": 3.81, "in_the_perfect_film": "Ga at 1.82 Å (4 O), Ga at 1.85 Å (4 O), In at 2.17 Å (6 O)", "moved_from_there_Å": 0.62, "spin_in_s,_p_and_d": {"r²SCAN": "0.007 0.046 0.000", "LAK": "0.007 0.052 0.000", "HSE06": "0.007 0.045 0.000"}, "isotropic_coupling_MHz": {"r²SCAN": -61.0, "LAK": -61.6, "HSE06": -60.6}, "principal_values_MHz": {"r²SCAN": [-51.1, -51.5, -80.3], "LAK": [-51.7, -51.9, -81.2], "HSE06": [-50.6, -51.2, -79.9]}}, {"nucleus": "¹⁷O of atom 114", "neighbours_(and_how_many_O_each_metal_has)": "Ga at 1.88 Å (3 O), Ga at 1.88 Å (5 O), In at 2.13 Å (5 O)", "from_the_defect_Å": 3.28, "in_the_perfect_film": "Ga at 1.86 Å (5 O), In at 2.03 Å (5 O), In at 2.20 Å (6 O)", "moved_from_there_Å": 0.5, "spin_in_s,_p_and_d": {"r²SCAN": "0.008 0.042 0.000", "LAK": "0.008 0.046 0.000", "HSE06": "0.008 0.041 0.000"}, "isotropic_coupling_MHz": {"r²SCAN": -70.2, "LAK": -70.7, "HSE06": -70.1}, "principal_values_MHz": {"r²SCAN": [-60.9, -61.6, -88.1], "LAK": [-61.5, -62.0, -88.6], "HSE06": [-60.7, -61.4, -88.1]}}, {"nucleus": "⁶⁹Ga of atom 44", "neighbours": "O at 1.80, 1.83 and 1.90 Å; H at 1.67 Å; nearest metal Ga at 3.15 Å", "from_the_defect_Å": 1.67, "in_the_perfect_film": "O at 1.81, 1.85, 1.86 and 1.91 Å; nearest metal Zn at 3.20 Å", "moved_from_there_Å": 0.25, "spin_in_s,_p_and_d": {"r²SCAN": "0.007 0.011 0.003", "LAK": "0.008 0.011 0.003", "HSE06": "0.007 0.010 0.003"}, "isotropic_coupling_MHz": {"r²SCAN": 144, "LAK": 141, "HSE06": 135}, "principal_values_MHz": {"r²SCAN": [136, 136, 159], "LAK": [132, 133, 158], "HSE06": [127, 128, 149]}}, {"nucleus": "¹¹⁵In of atom 9", "neighbours": "O at 2.07, 2.09, 2.12, 2.13 and 2.16 Å; nearest metal In at 3.16 Å", "from_the_defect_Å": 5.01, "in_the_perfect_film": "O at 2.03, 2.08, 2.08, 2.12 and 2.25 Å; nearest metal In at 3.17 Å", "moved_from_there_Å": 0.09, "spin_in_s,_p_and_d": {"r²SCAN": "0.006 0.004 0.001", "LAK": "0.006 0.004 0.001", "HSE06": "0.006 0.004 0.001"}, "isotropic_coupling_MHz": {"r²SCAN": 187, "LAK": 157, "HSE06": 162}, "principal_values_MHz": {"r²SCAN": [182, 183, 195], "LAK": [153, 153, 166], "HSE06": [157, 157, 170]}}, {"nucleus": "¹¹⁵In of atom 1", "neighbours": "O at 2.07, 2.07, 2.16, 2.18 and 2.26 Å; nearest metal Ga at 2.89 Å", "from_the_defect_Å": 5.34, "in_the_perfect_film": "O at 2.04, 2.17, 2.20, 2.21, 2.23 and 2.27 Å; nearest metal Ga at 2.98 Å", "moved_from_there_Å": 0.66, "spin_in_s,_p_and_d": {"r²SCAN": "0.003 0.000 0.000", "LAK": "0.002 0.000 0.000", "HSE06": "0.002 0.000 0.000"}, "isotropic_coupling_MHz": {"r²SCAN": 78.8, "LAK": 63.7, "HSE06": 65.0}, "principal_values_MHz": {"r²SCAN": [77.5, 78.2, 80.9], "LAK": [62.3, 62.9, 65.9], "HSE06": [63.6, 64.3, 67.1]}}], "ESR_pattern's_standard_deviation_mT": {"whole": {"r²SCAN": 158.1, "LAK": 163.3, "HSE06": 160.5}, "without_the_nucleus_that_adds_most": {"r²SCAN": 21.7, "LAK": 18.4, "HSE06": 18.7}}, "run_times": ["r²SCAN single point with spin, and hyperfine couplings, in VASP (168 atoms): 1,720 s on 16 vCPUs (AMD EPYC).", "LAK single point with spin, and hyperfine couplings, in VASP (168 atoms): 1,305 s on 16 vCPUs (Intel Xeon).", "HSE06 single point with spin, and hyperfine couplings, in VASP (168 atoms): 2,791 s on 32 vCPUs (Intel Xeon)."]}